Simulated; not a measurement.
{"formula": "TiNbCo", "space_group": "Cmcm", "property": "Bader charges", "method": {"name": "r²SCAN, with Bader's analysis of the density", "program": "our DFT code", "known_error": "In our tests on over 100 crystals, our DFT code's and VASP's mean charges of an element differed by 0.01 e in the median, and by about 0.3 e at most, in perchlorates, where our DFT code's match a calculation with all the electrons."}, "notes": ["A Bader charge is not an oxidation state: in a salt it's usually smaller, and in an alloy it also counts how the atoms share the space.", "Our own script averages the atoms' charges, and gives any maximum of the density on a bond between two like atoms of a non-metal or metalloid to those atoms.", "Electrons between the atoms, as in an electride, count as an atom's unless the density has a maximum there.", "The remaining notes are on the crystal's structure and ground state.", "r²SCAN puts the magnetic metals Cr, Fe and Co too low in energy beside many of their compounds, so one that has been made can seem unstable, most of all where that element is among its competing phases.", "r²SCAN can give a metal moments that are too large, or that the real one lacks, and can choose the wrong order."], "structure": {"cell": {"a": 4.307, "b": 9.875, "c": 4.293}, "sites": [["Ti", "4c", 0, 0.095, 0.25], ["Nb", "4c", 0, 0.4071, 0.25], ["Co", "4c", 0, 0.7507, 0.25]], "relaxed_in": "r²SCAN", "starting_structure": "a calculated one from the Alexandria database"}, "values": {"mean_charges_e": {"Ti": 1.12, "Nb": -0.02, "Co": -1.1}, "mean_basin_volumes_Å3": {"Ti": 11.0, "Nb": 18.3, "Co": 16.4}}, "ground_state": {"method": "r²SCAN", "program": "our DFT code", "energy_above_hull_meV_per_atom": 104, "magnetic_order": "ferromagnetic"}, "run_times": {"this_property": ["Our DFT code, r²SCAN single point with Bader charges (6 atoms, 1,024 k-points, spin-polarised): 70 s on 4 vCPUs (AMD EPYC)."]}}